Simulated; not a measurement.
{"compound": "Ba(C17H29)2(thf)", "formula": "C38H66BaO", "g_per_mol": 676.3, "ligands_with_charges_guessed_from_their_bond_lengths": {"C17H29": "CC(C)(C)c1cc(C(C)(C)C)[c-](C(C)(C)C)c1, bound by 5 C", "thf": "C1CCOC1, bound by 1 O"}, "crystal": "The start is a measured structure (at 193 K, Hatanpää et al., 2004, doi:10.1039/b400235k; COD 7014040). As it's used here, it's in P2_1/c and is made of molecules, with 4 C38H66BaO in a primitive cell.", "method": "Plane-wave PAW DFT in VASP 6.6.1, at 520 eV, without spin–orbit coupling. rev-vdW-DF2 relaxed the crystal, with its cell and in its starting symmetry unless a mode at Γ proved clearly unstable, and the free molecule. r²SCAN-D4, r²SCAN+rVV10 and, in all but the dearest crystals, PBE0-D4 are single points on those structures. The compound is taken to stay this crystal and to evaporate whole: melting, other crystal forms, the loss of a ligand and decomposition weren't calculated, so a value doesn't show that it can be sublimed. Each molecule is in a cube that keeps it over 9 Å from its images, with a dipole correction. The crystal's k-mesh is 2×1×1 for its energies, in a primitive cell of 10.4×15.2×23.2 Å, and repeats over at least 10.5 Å for its relaxation. PBE0's exact exchange is cut off at 7 Å in both phases. No larger or smaller molecule was tried in the vapour. Its vibrations weren't calculated, so it has no vapour pressure, and the crystal's stability is untested.", "known_errors": ["In a check against measurements, rev-vdW-DF2 met our marks for enthalpies and temperatures, but missed our mark for changes between like compounds. They're mostly halides, carbonyls, cyclopentadienyls and β-diketonates, with no amide or alkoxide. Some vibrations, single points and gases' shapes were redone after its first scores.", "On 69 measured crystals the enthalpy's mean error was 13% in rev-vdW-DF2, 13% in r²SCAN-D4, 19% in r²SCAN+rVV10 and 11% in PBE0-D4, with biases of +8%, +3%, +17% and +3%. Part of that is the measurements', as two of one compound differ by 13% on average, in the 39 that have several. In rev-vdW-DF2 the change between 92 like pairs was off by 14 kJ/mol (81% of its mean size), with the right sign in 40 of the 53 changes of 10 kJ/mol or more.", "On 29, the kelvins at which a measured pressure is reached were off by 8%, 12%, 8% and 12%, in that order of methods, and the pressures by a mean 1.0, 1.6, 1.0 and 1.7 powers of ten. For the 16 metal-organics, hypothetical packings included, log10 of the calculated pressure over the measured one averaged +1.2, +1.9, +0.1 and +2.4, and 9 M(acac)3's entropies of sublimation were 12 to 20% too high, which r²SCAN+rVV10's high enthalpies offset.", "Hypothetical packings were off by 24% in 25 enthalpies and 15% in 6 temperatures, in rev-vdW-DF2. The worst temperature, ZrBr4's, was off by -44%.", "A second DFT program, our DFT code, repeated 44 early crystals' static energies on the same structures. It differed by a mean 1.5% in r²SCAN+rVV10, but was always lower in rev-vdW-DF2: by 4 to 7% for compounds with carbon, and by up to 18% for halides.", "In small crystals, 680 eV (six tested) or finer grids (five) moved the static energies by 0.6% at most. Another 3 Å on the least vacuum and the mesh's least repeat (eleven) moved them by up to 0.3%, or 2% in SbI3. A larger cell for the vibrations moved six crystals' entropies by up to 1.6%, and their lowest optical modes by up to 7%, but in 39 whose first cell had forces of over 0.04 eV/Å it moved the entropy by up to 6%, and in 17 of those a low mode by 10 to 58%. ", "For a random 30 early molecules of over 35 atoms, a longer search of the gas's shapes, from another seed, gained at most 0.6 kJ/mol (0.3% of the static energy). "], "spin": {"net_unpaired_electrons": "0", "about": "No other spin of the crystal's own molecule was calculated."}, "sublimation": [{"change": "Ba(C17H29)2(thf), crystal → Ba(C17H29)2(thf), gas", "static_energy_kJ_per_mol": {"rev-vdW-DF2": 178.8, "r²SCAN-D4": 152.7, "r²SCAN+rVV10": 182.5, "PBE0-D4": 144.6, "range": "37.9 kJ/mol, 23% of their mean size"}, "enthalpy_at_298_K_kJ_per_mol_guessed_as_2RT_less": {"rev-vdW-DF2": 173.8, "r²SCAN-D4": 147.7, "r²SCAN+rVV10": 177.5, "PBE0-D4": 139.6, "range": "37.9 kJ/mol, 24% of their mean size"}}], "parts_of_the_first_static_energy_kJ_per_mol": {"parting_the_rigid_molecules_in_rev-vdW-DF2": 189.3, "their_relaxing_in_the_gas_in_rev-vdW-DF2": -10.5, "the_D4_term_of_r²SCAN-D4": 110.6, "the_D4_term_of_PBE0-D4": 168.7}, "in_rev-vdW-DF2": {"mean_bonds_Å": {"measured": {"Ba–O": 2.743, "Ba–C": 3.017}, "relaxed_crystal": {"Ba–O": 2.769, "Ba–C": 3.034}, "gas": {"Ba–O": 2.781, "Ba–C": 3.013}}, "crystal": {"density_g_per_cm3": 1.225, "short_contacts_between_molecules_Å": {"C···H": 2.62, "H···H": 2.14, "C···C": 3.51}, "space_group": "P2_1/c", "hall_symbol": "-P 2ybc", "cell_Å_and_degrees": [10.403, 23.223, 18.299, 90.0, 123.982, 90.0], "fractional_sites": "Ba 0.5905 0.1404 0.3006; O 0.3673 0.2207 0.2677; C 0.5449 0.1822 0.0837; C 0.3911 0.1073 0.9687; C 0.6760 0.0942 0.0756; C 0.5572 0.1053 0.4775; C 0.8137 0.0600 0.5859; C 0.7470 0.1555 0.6188; C 0.2333 0.0569 0.2679; C 0.0760 0.0742 0.1084; C 0.1538 0.9748 0.1603; C 0.5160 0.9119 0.2238; C 0.7538 0.9641 0.3361; C 0.5373 0.9581 0.3540; C 0.9919 0.1739 0.3161; C 0.0734 0.0882 0.4102; C 0.2083 0.1795 0.4788; C 0.0012 0.3048 0.4187; C 0.7963 0.3227 0.4433; C 0.7243 0.2838 0.2984; C 0.3393 0.2549 0.3247; C 0.2617 0.2405 0.1771; C 0.1992 0.2934 0.2636; C 0.1218 0.2636 0.1735; C 0.5279 0.1169 0.0651; C 0.7307 0.1173 0.5453; C 0.2116 0.0376 0.1811; C 0.5754 0.9653 0.2846; C 0.0477 0.1537 0.4096; C 0.8468 0.2805 0.3987; C 0.3556 0.0876 0.1215; C 0.5896 0.0440 0.1913; C 0.8940 0.1237 0.4756; C 0.7725 0.2054 0.4720; C 0.4960 0.0853 0.1262; C 0.7975 0.1473 0.4996; C 0.3577 0.0469 0.1806; C 0.5087 0.0194 0.2265; C 0.9317 0.1667 0.4342; C 0.8557 0.2191 0.4332; H 0.4412 0.2001 0.0779; H 0.5612 0.2058 0.0369; H 0.6473 0.1917 0.1505; H 0.2819 0.1244 0.9566; H 0.3748 0.0610 0.9528; H 0.4135 0.1289 0.9232; H 0.6978 0.1173 0.0310; H 0.6653 0.0480 0.0595; H 0.7785 0.1000 0.1435; H 0.5025 0.0842 0.5078; H 0.5408 0.0759 0.4255; H 0.4934 0.1456 0.4464; H 0.7624 0.0379 0.6171; H 0.9378 0.0670 0.6364; H 0.8046 0.0307 0.5358; H 0.6965 0.1336 0.6507; H 0.6868 0.1970 0.5930; H 0.8700 0.1645 0.6696; H 0.1251 0.0502 0.2646; H 0.2600 0.1035 0.2788; H 0.3262 0.0335 0.3256; H 0.9712 0.0658 0.1079; H 0.1007 0.1206 0.1198; H 0.0496 0.0636 0.0427; H 0.0413 0.9710 0.1530; H 0.2341 0.9443 0.2116; H 0.1371 0.9613 0.0978; H 0.5641 0.8719 0.2628; H 0.5506 0.9146 0.1769; H 0.3893 0.9091 0.1853; H 0.7988 0.9247 0.3765; H 0.8066 0.0015 0.3806; H 0.7947 0.9637 0.2921; H 0.5888 0.9177 0.3908; H 0.4125 0.9560 0.3253; H 0.5868 0.9935 0.4025; H 0.8835 0.1515 0.2667; H 0.0783 0.1629 0.3011; H 0.9701 0.2204 0.3058; H 0.9650 0.0654 0.3620; H 0.1209 0.0691 0.4755; H 0.1575 0.0799 0.3928; H 0.2945 0.1671 0.4644; H 0.2068 0.2266 0.4823; H 0.2485 0.1625 0.5446; H 0.0472 0.2810 0.3863; H 0.0901 0.3046 0.4901; H 0.9844 0.3498 0.3958; H 0.6754 0.3156 0.4219; H 0.8048 0.3674 0.4263; H 0.8711 0.3184 0.5155; H 0.7530 0.2552 0.2613; H 0.7147 0.3278 0.2733; H 0.6085 0.2721 0.2829; H 0.4451 0.2796 0.3708; H 0.3170 0.2245 0.3627; H 0.2381 0.2033 0.1340; H 0.3191 0.2747 0.1630; H 0.1220 0.2974 0.2866; H 0.2372 0.3371 0.2602; H 0.0507 0.2928 0.1175; H 0.0476 0.2276 0.1682; H 0.2564 0.1140 0.0749; H 0.7037 0.0305 0.2086; H 0.9379 0.0797 0.4895; H 0.7054 0.2360 0.4830"}, "gas": {"Ba(C17H29)2(thf)": {"search": "The learned potential OrbMol-v2 relaxed 40 shaken starts, with any groups turned, and no other isomer tried. DFT relaxed the shape that it has in the crystal's start, and the potential's lowest. They ended within 0.3 kJ/mol.", "ligand_atoms_at_bonding_distance": "Ba has 10 C and 1 O", "dipole_D": 6.33, "structure_Å": "Ba 0.033 -0.107 -0.063; O 0.748 -2.416 -1.438; C 2.069 3.845 -1.393; C 2.121 1.712 -2.705; C 4.228 2.631 -1.715; C -1.884 -2.477 2.250; C -3.083 -0.570 3.343; C -4.357 -2.216 1.962; C 2.062 -2.363 2.210; C 4.128 -2.072 0.907; C 4.078 -1.182 3.198; C 2.624 2.023 4.176; C 0.300 2.388 3.369; C 0.928 0.169 4.205; C -1.946 3.120 -2.247; C -2.136 3.543 0.161; C -4.203 3.075 -1.142; C -3.847 0.436 -3.642; C -2.928 -1.804 -3.214; C -1.342 0.038 -3.594; C 1.769 -2.495 -2.478; C 0.161 -3.736 -1.231; C 2.020 -3.983 -2.685; C 0.631 -4.576 -2.411; C 2.713 2.455 -1.491; C -3.023 -1.452 2.088; C 3.214 -1.372 1.935; C 1.460 1.366 3.399; C -2.715 2.685 -0.987; C -2.695 -0.304 -2.932; C 3.004 0.365 0.044; C 1.822 2.060 0.958; C -2.704 0.790 0.738; C -2.774 -1.108 -0.487; C 2.484 1.654 -0.219; C -2.806 -0.614 0.838; C 2.701 -0.031 1.381; C 1.928 1.047 1.967; C -2.621 1.188 -0.637; C -2.682 -0.032 -1.418; H 0.984 3.779 -1.216; H 2.225 4.407 -2.329; H 2.511 4.425 -0.569; H 1.025 1.611 -2.615; H 2.554 0.703 -2.803; H 2.316 2.257 -3.645; H 4.425 3.224 -2.624; H 4.729 1.657 -1.825; H 4.685 3.147 -0.856; H -1.804 -3.125 1.361; H -2.046 -3.126 3.128; H -0.912 -1.974 2.399; H -3.221 -1.192 4.243; H -3.924 0.138 3.285; H -2.159 0.015 3.474; H -4.550 -2.822 2.864; H -4.347 -2.889 1.091; H -5.191 -1.510 1.830; H 1.533 -2.596 1.267; H 1.333 -1.979 2.931; H 2.452 -3.319 2.602; H 4.499 -3.017 1.334; H 3.585 -2.316 -0.020; H 4.998 -1.450 0.647; H 4.491 -2.150 3.529; H 3.519 -0.754 4.038; H 4.919 -0.506 2.978; H 2.305 2.308 5.194; H 2.962 2.931 3.652; H 3.488 1.349 4.263; H -0.062 2.566 4.395; H -0.550 2.018 2.771; H 0.608 3.359 2.959; H 1.686 -0.598 4.397; H 0.076 -0.309 3.693; H 0.563 0.517 5.186; H -0.873 2.882 -2.161; H -2.028 4.213 -2.370; H -2.326 2.662 -3.168; H -1.089 3.274 0.379; H -2.714 3.443 1.090; H -2.160 4.607 -0.125; H -4.306 4.154 -1.347; H -4.686 2.521 -1.959; H -4.750 2.844 -0.214; H -3.758 1.526 -3.579; H -4.810 0.153 -3.189; H -3.876 0.164 -4.711; H -2.116 -2.426 -2.803; H -2.955 -1.970 -4.303; H -3.882 -2.153 -2.792; H -1.056 1.087 -3.462; H -1.371 -0.169 -4.678; H -0.543 -0.598 -3.169; H 2.648 -1.932 -2.130; H 1.372 -2.019 -3.393; H -0.931 -3.612 -1.170; H 0.534 -4.137 -0.271; H 2.399 -4.207 -3.691; H 2.749 -4.356 -1.947; H 0.654 -5.649 -2.176; H -0.030 -4.424 -3.279; H 3.606 -0.211 -0.657; H 1.348 3.029 1.098; H -2.742 1.474 1.582; H -2.872 -2.159 -0.755"}}}, "run_times": ["r²SCAN single point on a molecule, to choose its spin, in VASP (106 atoms): 88 s on 32 vCPUs (AMD EPYC).", "rev-vdW-DF2 relaxation of a crystal and its cell in VASP (424 atoms): 8,326 s on 32 vCPUs (AMD EPYC).", "single points on a crystal, up to r²SCAN+rVV10, in VASP (424 atoms): 1,461 s on 32 vCPUs (AMD EPYC).", "single points on a crystal, up to PBE0, in VASP (424 atoms): 6,045 s on 32 vCPUs (AMD EPYC).", "rev-vdW-DF2 single point on a molecule in its crystal's shape, in VASP (106 atoms): 225 s on 32 vCPUs (AMD EPYC).", "a search of a molecule's shapes, with the learned potential OrbMol-v2 (106 atoms): 738 s on 8 vCPUs (AMD EPYC).", "rev-vdW-DF2 relaxation of a molecule in VASP, 2 runs (106 atoms): 911 to 2,408 s each on 32 vCPUs (AMD EPYC).", "single points on a molecule, up to r²SCAN+rVV10, in VASP (106 atoms): 729 s on 32 vCPUs (AMD EPYC).", "single points on a molecule, up to PBE0, in VASP (106 atoms): 1,370 s on 32 vCPUs (AMD EPYC)."]}